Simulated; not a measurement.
{"formula": "NbAs", "space_group": "I4_1md", "property": "dilute substitutional solute", "of": {"solute": "La"}, "method": {"name": "r²SCAN supercell, relaxed in a fixed cell and corrected for its strain", "program": "our DFT code", "known_error": "In pure non-magnetic metals, plain r²SCAN missed 22 measured heats of solution by 0.13 eV on average and up to 0.5, 32 changes of volume by 0.6 Å³ and up to 3.8, with transition metals' the worst, and 18 bindings with a vacancy by 0.07 eV and up to 0.2, and all three heats at saturation were 0.3 to 0.7 eV too high; no compound was checked."}, "notes": ["Those differ slightly, which adds to the error of any difference between the runs, and can by itself fail a check.", "One atom of La took the place of one of Nb or As in a supercell of 48 atoms that repeats every 9.8 Å, and the atoms were relaxed in the fixed cell. Each of two unlike sites was calculated.", "No site between the atoms was calculated. Each relaxation kept its starting symmetry, so a lower form with less would have been missed. Zero-point motion and the entropy of vibrations are left out."], "caution": "Some of these results are doubtful; see the notes after them.", "structure": {"cell": {"a": 3.458, "c": 11.763}, "sites": [["Nb", "4a", 0, 0, 0], ["As", "4a", 0, 0, 0.4178]], "relaxed_in": "r²SCAN", "starting_structure": "a measured one from the Crystallography Open Database"}, "values": {"replaces": "Nb", "heat_of_solution_from_its_element_eV": 0.39, "chemical_potential_of_the_replaced_atom_for_that_heat_from_its_element_eV": -1.35, "heat_of_solution_at_saturation_eV": 3.83, "change_of_volume_Å3_per_solute_atom": 19.8}, "ground_state": {"method": "r²SCAN", "program": "our DFT code", "energy_above_hull_meV_per_atom": 0, "magnetic_order": "none"}, "notes_on_the_results": {"notes": ["Its heat of solution on Nb is 0.39 eV, counted from double hcp La (space group P6_3/mmc). That is for the growth of the host that favours the solute most, with a chemical potential, counted from the element at 0 K, of −1.35 eV for Nb, in equilibrium with solid NbAs₂ from the Materials Project. It would be 3.93 eV on As, in the growth that favours each. So those differences aren't site preferences. In a growth in which the host is poorest in Nb, the La prefers the site of Nb to that of As by 4.54 eV. In a growth in which the host is poorest in As, the La prefers the site of Nb to that of As by 2.52 eV. At saturation the heat on Nb is 3.83 eV, with chemical potentials, counted from the elements at 0 K, of −2.43 eV for La and −0.33 eV for Nb, in equilibrium with solid LaAs from the Materials Project. The higher that is, the less dissolves.", "Relaxing moves the nearest atoms: 6 As by 0.16 Å outwards on average. By the cell's stress and the host's bulk modulus, each atom of La would swell the crystal by 19.8 Å³, or 113% of a mean atom's volume. For the fixed cell's strain, 0.16 eV has been taken off its energy there. For so large a misfit, larger cells changed the heats by up to 0.2 eV in our tests. The La itself has next to no moment. The cell has a net moment of 0.82 μB. The heat is that of this magnetic state, though a real metal may screen such moments, and the functional may overstate them.", "Only the neutral solute was calculated. The host's bands only touch or overlap slightly, so the real crystal may have a gap, and a charged solute may then cost less.", "The remaining notes are on the crystal's structure and ground state.", "Only estimates put some other structures of this formula higher, so one may still be lower. They rest partly on a stored DFT result in ABINIT's r²SCAN, shifted by a fit to the scale of our DFT code's r²SCAN, and partly on a structure that a learned potential relaxed, and DFT didn't.", "The ground state's bands, in r²SCAN, touch or overlap only slightly, and that functional can close a real gap."]}, "run_times": {"this_property": ["Choice of a supercell: 3 s on 16 vCPUs (AMD EPYC).", "Our DFT code, r²SCAN single point, 6 runs: from 20 s (4 atoms, 2,304 k-points) to 3.2 min (48 atoms, 192 k-points) on 16 vCPUs (AMD EPYC), summing to 7.6 min.", "Our DFT code, r²SCAN relaxation in a fixed cell, 5 runs (48 atoms, 3×3×3 k-mesh): from 41 s (4 steps) to 3.3 min (spin-polarised, 4 steps) on 16 vCPUs (AMD EPYC), summing to 7.2 min.", "Our DFT code, r²SCAN single point (48 atoms, 192 k-points, spin-polarised): 59 min on 16 vCPUs (AMD EPYC).", "Together these used 20 vCPU-hours.", "Its runs, timed or not, include those on the perfect crystal, but not any shared ones behind its elements' energies and its competing phases."]}}